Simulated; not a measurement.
{"formula": "BaSr3S4", "space_group": "Cmmm", "property": "phonon spectrum", "method": {"name": "harmonic phonons by finite displacements in r²SCAN+rVV10", "program": "The DFT code for the forces and phonopy 4.13 for the dynamical matrices, with our own scripts for the force constants, their interpolation and the sums", "known_error": "In our tests of r²SCAN on insulators without moments, the highest optical frequency at Γ, without any longitudinal shift, was typically 1.3% from the measured one (91 crystals) and the entropy at 298 K 1.2% (62), with nine in ten within about 6 and 4%, but one soft polar mode was 30% too low. Those tests had phonopy's usual interpolation, and not this one, which hasn't been tested against measurement. It's least sure for the softest sound waves, which it can make too stiff or too soft, and so for the displacements, above all in layers, chains or molecules."}, "notes": ["The force constants are from frozen waves at 8 distinct wavevectors, on a superlattice that is at least 17 Å across.", "The LO–TO splitting is from Born charges and ε∞ found by perturbation theory with r²SCAN.", "The optical frequencies at Γ are without the shift of the longitudinal modes.", "The sums over the modes are given whether or not the crystal survives to each temperature, and leave out anharmonicity and thermal expansion.", "An instability between the calculated wavevectors could be missed, as could a weak one to a uniform strain.", "The Debye temperature is that of a Debye spectrum with the same mean frequency, and can lie far from the usual one, which rests on the sound waves.", "Wavevectors q are in the reciprocal axes of the conventional cell. After ≡ comes the shortest equivalent one.", "The remaining notes are on the crystal's structure and ground state.", "The gap in r²SCAN+rVV10 is typically 20 to 30% too narrow, by our tests."], "values": {"has_imaginary_modes": false, "highest_frequency_cm-1": 286, "optical_frequencies_at_gamma_cm-1": [78, 79, 96, 98, 101, 101, 128, 164, 165, 166, 170, 170, 174, 177, 199, 200, 200, 204, 221, 235, 257], "highest_longitudinal_frequency_at_gamma_cm-1": 286, "frequencies_at_zone_boundary_cm-1": {"q = (1, 0, 0) ≡ (0, 1, 0)": [54, 55, 62, 63, 83, 95, 97, 100, 122, 124, 142, 145, 169, 172, 173, 181, 199, 200, 200, 213, 229, 231, 251, 259], "q = (1/2, 1/2, 0)": [65, 66, 72, 73, 86, 94, 96, 107, 110, 115, 132, 143, 169, 170, 171, 174, 196, 204, 205, 210, 225, 228, 271, 274], "q = (1, 0, 1/2)": [73, 76, 78, 85, 98, 98, 101, 102, 126, 128, 166, 168, 170, 171, 172, 186, 186, 201, 203, 208, 218, 219, 235, 256], "q = (1/2, 1/2, 1/2)": [79, 87, 92, 92, 99, 104, 109, 116, 126, 137, 143, 144, 171, 173, 181, 181, 201, 202, 211, 212, 218, 221, 238, 241], "q = (0, 0, 1/2)": [81, 89, 95, 96, 99, 113, 114, 114, 120, 123, 143, 145, 169, 179, 186, 193, 194, 201, 213, 214, 215, 221, 230, 250]}, "dispersion_cm-1": {"(ζ, 0, 0)": {"ζ = 0": [0, 0, 0, 78, 79, 96, 98, 101, 101, 128, 165, 166, 168, 170, 170, 177, 189, 200, 200, 204, 221, 235, 257, 285], "ζ = 1/4*": [25, 34, 47, 81, 88, 93, 95, 98, 103, 125, 157, 158, 167, 170, 171, 175, 196, 197, 203, 204, 220, 239, 260, 282], "ζ = 1/2*": [48, 62, 78, 81, 83, 91, 94, 97, 117, 123, 137, 139, 168, 169, 172, 178, 196, 203, 204, 211, 218, 241, 263, 273], "ζ = 3/4*": [62, 69, 69, 69, 75, 86, 101, 105, 122, 124, 128, 143, 169, 170, 173, 180, 197, 201, 203, 215, 222, 236, 260, 261], "ζ = 1": [54, 55, 62, 63, 83, 95, 97, 100, 122, 124, 142, 145, 169, 172, 173, 181, 199, 200, 200, 213, 229, 231, 251, 259]}, "(0, ζ, 0)": {"ζ = 0": [0, 0, 0, 78, 79, 97, 98, 101, 101, 128, 164, 166, 170, 170, 170, 174, 199, 200, 200, 204, 211, 235, 257, 286], "ζ = 1/4*": [18, 18, 38, 77, 77, 96, 98, 100, 101, 130, 162, 166, 168, 169, 171, 173, 200, 200, 200, 204, 213, 235, 257, 284], "ζ = 1/2*": [34, 34, 71, 74, 74, 93, 97, 98, 100, 135, 154, 156, 169, 170, 172, 175, 200, 200, 200, 206, 217, 234, 256, 277], "ζ = 3/4*": [47, 47, 68, 68, 85, 96, 97, 100, 103, 134, 145, 148, 169, 172, 173, 179, 200, 200, 200, 211, 225, 231, 253, 266], "ζ = 1": [54, 55, 62, 63, 83, 95, 97, 100, 122, 124, 142, 145, 169, 172, 173, 181, 199, 200, 200, 213, 229, 231, 251, 259]}, "(0, 0, ζ)": {"ζ = 0": [0, 0, 0, 78, 79, 96, 98, 101, 101, 128, 164, 165, 166, 170, 174, 177, 189, 199, 200, 204, 221, 235, 257, 284], "ζ = 1/8*": [25, 34, 47, 81, 90, 97, 100, 101, 105, 125, 160, 162, 167, 172, 174, 176, 196, 198, 204, 204, 220, 231, 253, 281], "ζ = 1/4*": [48, 63, 87, 88, 98, 102, 105, 106, 119, 124, 147, 150, 169, 170, 176, 184, 198, 204, 209, 212, 218, 221, 244, 273], "ζ = 3/8*": [68, 83, 93, 98, 100, 110, 112, 112, 125, 130, 133, 143, 169, 177, 178, 191, 200, 206, 209, 213, 215, 223, 231, 260], "ζ = 1/2": [81, 89, 95, 96, 99, 113, 114, 114, 120, 123, 143, 145, 169, 179, 186, 193, 194, 201, 213, 214, 215, 221, 230, 250]}}, "density_of_states": {"bin_width_cm-1": 20, "percent_of_modes": [0, 1, 2, 7, 15, 11, 8, 6, 14, 6, 17, 6, 4, 3, 0]}, "mean_frequency_cm-1": 154, "mean_frequency_by_element_cm-1": {"Ba": 99, "Sr": 118, "S": 196}, "debye_temperature_of_the_mean_frequency_K": 296, "widest_gap_cm-1": 0, "zero_point_energy_meV_per_atom": 28.7, "vibrational_free_energy_meV_per_atom": {"50 K": 28, "100 K": 24, "200 K": 4, "298 K": -27, "600 K": -166, "1000 K": -410}, "vibrational_entropy_J_per_K_mol_atoms": {"50 K": 3.6, "100 K": 12.1, "200 K": 25.8, "298 K": 35.1, "600 K": 52.0, "1000 K": 64.6}, "isochoric_heat_capacity_J_per_K_mol_atoms": {"50 K": 7.7, "100 K": 16.7, "200 K": 22.3, "298 K": 23.7, "600 K": 24.6, "1000 K": 24.8}, "isochoric_specific_heat_at_298_K_J_per_g_K": 0.359, "mean_on_site_force_constant_N_per_m": {"Ba": 93, "Sr": 79, "S": 76}, "rms_displacement_along_one_axis_at_298_K_Å": {"Ba": 0.091, "Sr": 0.094, "S": 0.096}, "rms_displacement_along_one_axis_at_0_K_Å": {"Ba": 0.038, "Sr": 0.043, "S": 0.054}, "rms_displacement_by_axis_at_298_K_Å": {"Ba": {"a": 0.091, "b": 0.091, "c": 0.091}, "Sr": {"a": 0.094, "b": 0.093, "c": 0.094}, "S": {"a": 0.096, "b": 0.096, "c": 0.096}}}, "structure": {"cell": {"a": 8.655, "b": 12.23, "c": 4.321}, "sites": [["Ba", "2a", 0, 0, 0], ["Sr", "2b", 0.5, 0, 0], ["Sr", "4f", 0.25, 0.25, 0.5], ["S", "4h", 0.2598, 0, 0.5], ["S", "4i", 0, 0.2547, 0]], "relaxed_in": "r²SCAN+rVV10", "starting_structure": "a calculated one from the Alexandria database"}, "ground_state": {"method": "r²SCAN+rVV10", "program": "dft", "energy_above_hull_meV_per_atom": 16, "magnetic_order": "none"}, "notes_on_the_results": {"notes": ["For the interpolation, each force constant, apart from the dipoles' part, which is summed by Ewald's method, is shared among its pair's periodic images, with weights that fall as the seventh power of their distance, and the shares are then adjusted to meet Born and Huang's conditions of rotational invariance and zero stress. That leaves the modes at the superlattice's own wavevectors as they were calculated.", "The zone's boundary is listed only where a wave doubles the cell. The softest mode there has 59% of its kinetic energy on Ba, 24% on Sr and 17% on S, and moves the atoms mostly along c. Ba moves furthest.", "The spectrum has no gap wider than 6 cm⁻¹.", "The dispersion's lines are in the reciprocal axes of the conventional cell, and run from Γ up to the wave that doubles the primitive cell. A point with * is interpolated, which is least sure for the lowest branches, and can make a real mode imaginary, or an imaginary one real. At ζ = 0 the longitudinal modes have their shift for that direction."]}, "run_times": {"this_property": ["r²SCAN+rVV10 single point (8 atoms, 128 k-points): 16 s on 4 vCPUs (AMD EPYC).", "r²SCAN+rVV10 single point, 54 runs: from 5 s (8 atoms, 128 k-points) to 36 s (32 atoms, 32 k-points) on 16 vCPUs, summing to 15 min.", "r²SCAN DFPT permittivity and Born charges with their ground state (8 atoms, 80 k-points, further k-points of its own for the field's response): 8 s on 16 vCPUs (AMD EPYC).", "phonopy, phonon spectrum and thermal properties from given force constants (8 atoms): 3 s on 4 vCPUs (AMD EPYC).", "phonopy, phonon spectrum and thermal properties from given force constants (8 atoms): 3 s on 1 vCPU (Intel Xeon).", "phonopy, phonon density of states from given force constants (8 atoms): 1 s on 1 vCPU (Intel Xeon).", "phonopy, phonon dispersion from given force constants (8 atoms): 1 s on 1 vCPU (Intel Xeon).", "Together these used 4.0 vCPU-hours."]}}